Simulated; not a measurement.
{"formula": "MgRh3Ge7", "space_group": "R-3c", "property": "plasma frequency and Fermi velocity", "method": {"name": "r²SCAN", "program": "The DFT code and BoltzTraP2 26.3.1", "known_error": "In our tests on 28 metals, its plasma frequencies missed the measured ones by 13% in the median and were mostly too high, most of all in the magnets Fe and FeSn, at 1.7 and 2.6 times the measured."}, "notes": ["BoltzTraP2 interpolated the bands from 80 irreducible k-points. The sums over the Fermi surface are at 300 K, without spin–orbit coupling. The plasma frequency is Drude's, unscreened. All electrons are taken to have one mean free path λ, which isn't calculated. Correlations that make electrons heavier are left out."], "structure": {"cell": {"a": 7.807, "c": 20.629}, "sites": [["Mg", "6b", 0, 0, 0], ["Rh", "18e", 0.3226, 0, 0.25], ["Ge", "6a", 0, 0, 0.25], ["Ge", "36f", 0.0136, 0.2085, 0.1363]], "relaxed_in": "r²SCAN", "starting_structure": "a calculated one from the Alexandria database"}, "values": {"plasma_frequency_eV": 2.81, "rms_fermi_velocity_1e5_m_per_s": 4.74, "resistivity_times_mean_free_path_1e-16_ohm_m2": 30.8, "lowest_plasma_frequency_eV": 2.06, "highest_plasma_frequency_eV": 3.12, "resistivity_times_mean_free_path_along_best_axis_1e-16_ohm_m2": 25.7, "resistivity_times_mean_free_path_along_worst_axis_1e-16_ohm_m2": 50.8}, "ground_state": {"method": "r²SCAN", "program": "dft", "energy_above_hull_meV_per_atom": 88, "magnetic_order": "none"}, "notes_on_the_results": {"notes": ["The plasma frequency is 3.12 eV in the ab plane and 2.06 along c, with a root mean square of 2.81. On their own k-mesh, these sums have 0.22 states per eV and atom at the Fermi level.", "The resistivity times λ is 25.7 × 10⁻¹⁶ Ω m² in the ab plane and 50.8 along c, with a harmonic mean of 30.8."]}, "run_times": {"this_property": ["r²SCAN single point with band energies, 3 runs (22 atoms, 5×5×5 k-mesh): from 7 s (bands at 32 k-points) to 43 s (bands at 320 k-points) on 16 vCPUs, summing to 61 s.", "BoltzTraP2, band interpolation and Boltzmann transport, 2 runs (22 atoms, 6 bands): 2 s (32 irreducible k-points) and 3 s (80 irreducible k-points) on 4 vCPUs (AMD EPYC).", "Together these used 17 vCPU-minutes."]}}